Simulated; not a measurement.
{"material": "Sr₀.₅Pb₀.₅Zr₀.₇₅Sn₀.₂₅O₃/Ca₀.₅Pb₀.₅HfO₃ on BaHf₀.₇₅Ti₀.₂₅O₃(001)", "family": "junctions of perovskite oxides", "design": {"substrate": "BaHf0.75Ti0.25O3", "face": "001", "first": "Sr0.5Pb0.5Zr0.75Sn0.25O3", "second": "Ca0.5Pb0.5HfO3"}, "junction": "Sr₀.₅Pb₀.₅Zr₀.₇₅Sn₀.₂₅O₃/Ca₀.₅Pb₀.₅HfO₃ on BaHf₀.₇₅Ti₀.₂₅O₃(001)", "structure": "perovskite", "substrate": "BaHf₀.₇₅Ti₀.₂₅O₃", "face": "(001)", "method": {"program": "dft", "version": "0.2.0 for most permittivities and relaxations of superlattices", "settings": "PAW at 520 eV. Each layer is relaxed in r²SCAN as a strained bulk crystal. Its band edges are those of a dielectric-dependent hybrid, which is PBE0 with its share of exact exchange set once to the inverse of the layer's electronic permittivity in r²SCAN. r²SCAN adds the shifts from a finer k-mesh and from spin–orbit coupling. The potentials at the atoms of an r²SCAN superlattice line up the two layers, whose middles are held while the interfaces relax, and the barriers are the mean of its two interfaces'."}, "check_against_measurements": {"summary": "The barrier for holes was compared with five measured junctions (Schafranek et al., 2011; Treske et al., 2015; Baniecki et al., 2017; Kim et al., 2019; Hoffmann et al., 2026), which are too few for a verdict. Two of the five are photoemission values that their authors think 0.3 and 0.4 eV too small, and two more junctions were left out since laboratories disagree. Its mean error was 0.58 eV in a value, more than the measured values' mean size of 0.34 eV, and 0.43 eV in a change between two junctions, which beats predicting no change (0.73 eV) only through one of the five. Two barriers calculated as 1.1 eV were measured as 0.16 and 0.30 eV, and one calculated as −0.54 eV as 0.15 eV. HSE06, which hadn't been chosen beforehand, did better on the same five, with 0.37 eV in a value and 0.16 eV in a change. The barrier for electrons did worse than predicting no change, with a mean error of 1.2 eV on six junctions, whose values were derived from valence offsets and gaps, or from tunnelling fits that their authors call underestimates (Kim et al., 2017 and 2019; Cho et al., 2021). Alloys and the gaps are unchecked.", "properties": {"barrier for holes": {"bar": "missed, with too few cases, an error in a change of 0.43 eV, against a bar of 0.35 and 0.73 for predicting no change, and an error in a value of 0.58 eV, against a bar of 0.17", "least_change_taken_as_resolved": "0.75 eV"}}, "failed": {"barrier for electrons": "an error in a change of 0.83 eV, against a bar of 0.13 and 0.27 for predicting no change"}}, "warnings": "An alloy is one small ordered cell, the interfaces are undoped, and the atoms don't vibrate. Whether a layer could be grown, or would relax its strain, separate or take another structure, is untested. Each bulk layer keeps a centre of inversion, so a ferroelectric is calculated unpolarised. The superlattice's free planes can polarise. In five junctions with a titanate, barring their moves in the plane changed the r²SCAN line-up by up to 0.05 eV. Relaxed in the DFT code's r²SCAN, eleven alloys' lattice constants lay from 0.1% below to 0.8% above the interpolated ones, so an alloy's strains can be out by that much. Two B cations in equal amounts are in rock-salt order, whose gap may be far from a random alloy's. The layers share an AO plane at one interface and a BO₂ plane at the other, and the barriers are the mean of the two. Those planes leave no charge even where the cations' valences differ, so any electron gas is left out.", "definitions": "The barrier for electrons is the second layer's conduction edge less the first's, and that for holes is the first's valence edge less the second's. Of the four methods, the last is the result, and the only one that the check against measurements speaks of. The substrate only sets the lattice in the plane. Strain is positive under tension, against a lattice that in an alloy is interpolated linearly between calculated ones.", "barriers_from_the_first_layer_into_the_second_eV": {"r²SCAN": {"electrons": 0.282, "holes": -0.188}, "HSE06": {"electrons": 0.184, "holes": -0.237}, "dielectric-dependent hybrid": {"electrons": 0.189, "holes": -0.218}, "that hybrid with spin–orbit coupling": {"electrons": 0.192, "holes": -0.217}}, "calculated_alignment": "staggered (type II)", "layers": [{"material": "Sr₀.₅Pb₀.₅Zr₀.₇₅Sn₀.₂₅O₃", "is_an_ordered_model_of_an_alloy": true, "strains_along_the_cell_vectors_in_the_plane_percent": [0.62, 0.62], "principal_strains_in_the_plane_percent": [0.62, 0.62], "strain_along_the_growth_percent": -0.53, "mean_bonds_A": {"Zr–O": 2.103, "Sn–O": 2.077}, "mean_B_O_B_angles_degrees": {"in the plane": 158.6, "across the plane": 157.0}, "electronic_permittivity_r2scan": 4.91, "share_of_exact_exchange": 0.204, "orbitals_of_the_edges_r2scan": {"valence": {"O 2p": 0.765, "Pb 6s": 0.223}, "conduction": {"O 2s": 0.008, "O 2p": 0.018, "Zr 4d": 0.933, "Sn 5s": 0.007, "Pb 6p": 0.03}}, "gap_eV": {"r²SCAN": 3.675, "HSE06": 4.443, "dielectric-dependent hybrid": 4.804, "that hybrid with spin–orbit coupling": 4.456}, "structure_before_relaxing_A": {"symbols": ["O", "O", "O", "O", "O", "O", "O", "O", "O", "O", "O", "O", "Zr", "Zr", "Zr", "Sn", "Sr", "Pb", "Sr", "Pb"], "cell": [[5.843, 0.0, 0.0], [0.0, 5.843, 0.0], [0.0, 0.0, 8.181605]], "positions": [[1.314675, 1.606825, -0.204549], [4.236175, 1.314675, 0.204549], [1.606825, 4.528325, -0.204549], [4.528325, 4.236175, 0.204549], [0.292138, 0.0, 2.045401], [2.629362, 2.9215, 2.045401], [1.314675, 1.606825, 4.295351], [4.236175, 1.314675, 3.886254], [1.606825, 4.528325, 4.295351], [4.528325, 4.236175, 3.886254], [-0.292138, 0.0, 6.136204], [3.213638, 2.9215, 6.136204], [0.0, 0.0, 0.0], [2.9215, 2.9215, 0.0], [0.0, 0.0, 4.090802], [2.9215, 2.9215, 4.090802], [2.9215, 0.0, 2.045401], [0.0, 2.9215, 2.045401], [2.9215, 0.0, 6.136204], [0.0, 2.9215, 6.136204]]}, "structure_after_relaxing_A": {"symbols": ["O", "O", "O", "O", "O", "O", "O", "O", "O", "O", "O", "O", "Zr", "Zr", "Zr", "Sn", "Sr", "Pb", "Sr", "Pb"], "cell": [[5.843, 0.0, 0.0], [-0.0, 5.843, 0.0], [0.006273, 0.005287, 8.168648]], "positions": [[1.300492, 1.635266, 7.825119], [4.169329, 1.251465, 0.274818], [1.679943, 4.596822, 7.89383], [4.548781, 4.213022, 0.343529], [0.422488, 0.063641, 2.046141], [2.519796, 2.979403, 2.061141], [1.35968, 1.58981, 4.427814], [4.216215, 1.316891, 3.799842], [1.633058, 4.531397, 4.368807], [4.489593, 4.258477, 3.740834], [5.426784, -0.058354, 6.122507], [3.329476, 2.868884, 6.107507], [0.0, -0.0, 0.0], [2.9215, 2.9215, -0.0], [0.003136, 0.002644, 4.084324], [2.924636, 2.924144, 4.084324], [2.94363, -0.136222, 2.055438], [-0.076119, 2.852787, 2.059983], [2.905643, 0.141509, 6.11321], [0.082392, 2.9955, 6.108665]]}}, {"material": "Ca₀.₅Pb₀.₅HfO₃", "is_an_ordered_model_of_an_alloy": true, "strains_along_the_cell_vectors_in_the_plane_percent": [2.03, 2.03], "principal_strains_in_the_plane_percent": [2.03, 2.03], "strain_along_the_growth_percent": -1.24, "mean_bonds_A": {"Hf–O": 2.102}, "mean_B_O_B_angles_degrees": {"in the plane": 155.0, "across the plane": 149.8}, "electronic_permittivity_r2scan": 4.84, "share_of_exact_exchange": 0.207, "orbitals_of_the_edges_r2scan": {"valence": {"O 2p": 0.762, "Pb 6s": 0.226, "Pb 6p": 0.008}, "conduction": {"O 2s": 0.109, "O 2p": 0.119, "Hf 5s": 0.006, "Hf 6s": 0.019, "Hf 5d": 0.144, "Ca 4s": 0.108, "Pb 6p": 0.49}}, "gap_eV": {"r²SCAN": 3.768, "HSE06": 4.389, "dielectric-dependent hybrid": 4.774, "that hybrid with spin–orbit coupling": 4.431}, "structure_before_relaxing_A": {"symbols": ["O", "O", "O", "O", "O", "O", "O", "O", "O", "O", "O", "O", "Hf", "Hf", "Hf", "Hf", "Ca", "Pb", "Ca", "Pb"], "cell": [[5.843, 0.0, 0.0], [0.0, 5.843, 0.0], [0.0, 0.0, 8.003129]], "positions": [[1.314675, 1.606825, -0.200058], [4.236175, 1.314675, 0.200058], [1.606825, 4.528325, -0.200058], [4.528325, 4.236175, 0.200058], [0.292179, 0.0, 2.000782], [2.629321, 2.9215, 2.000782], [1.314675, 1.606825, 4.201623], [4.236175, 1.314675, 3.801506], [1.606825, 4.528325, 4.201623], [4.528325, 4.236175, 3.801506], [-0.292179, 0.0, 6.002346], [3.213679, 2.9215, 6.002346], [0.0, 0.0, 0.0], [2.9215, 2.9215, 0.0], [0.0, 0.0, 4.001564], [2.9215, 2.9215, 4.001564], [2.9215, 0.0, 2.000782], [0.0, 2.9215, 2.000782], [2.9215, 0.0, 6.002346], [0.0, 2.9215, 6.002346]]}, "structure_after_relaxing_A": {"symbols": ["O", "O", "O", "O", "O", "O", "O", "O", "O", "O", "O", "O", "Hf", "Hf", "Hf", "Hf", "Ca", "Pb", "Ca", "Pb"], "cell": [[5.843, 0.0, 0.0], [0.0, 5.843, 0.0], [0.0, 0.0, 7.99955]], "positions": [[1.313965, 1.606841, 7.646359], [4.16846, 1.250452, 0.41036], [1.67454, 4.592548, 7.58919], [4.529035, 4.236159, 0.353191], [0.573398, 0.005903, 1.999888], [2.473751, 3.154657, 1.999888], [1.313965, 1.606841, 4.352966], [4.16846, 1.250452, 3.589415], [1.67454, 4.592548, 4.410135], [4.529035, 4.236159, 3.646584], [5.269602, -0.005903, 5.999663], [3.369249, 2.688343, 5.999663], [-0.0, -0.0, -0.0], [2.9215, 2.9215, -0.0], [-0.0, -0.0, 3.999775], [2.9215, 2.9215, 3.999775], [2.975909, -0.22156, 1.999888], [-0.105025, 2.820006, 1.999888], [2.867091, 0.22156, 5.999663], [0.105025, 3.022994, 5.999663]]}}], "superlattice": {"thicknesses_A": {"Ca₀.₅Pb₀.₅HfO₃": 22.0, "Sr₀.₅Pb₀.₅Zr₀.₇₅Sn₀.₂₅O₃": 26.5}, "atoms_held": [1, 3, 6, 8, 11, 14, 17, 20, 23, 26, 29, 31, 34, 36, 39, 42, 45, 48, 51, 53, 56, 59, 63, 66, 70, 73, 76, 79, 82, 85, 89, 92, 95, 98, 102, 105, 108, 111, 115, 118], "structure_before_relaxing_A": {"symbols": ["O", "O", "O", "O", "O", "O", "O", "O", "O", "O", "O", "O", "O", "O", "O", "O", "O", "O", "O", "O", "O", "O", "O", "O", "O", "O", "O", "O", "O", "O", "O", "O", "O", "Hf", "Hf", "Hf", "Hf", "Hf", "Hf", "Hf", "Hf", "Hf", "Hf", "Hf", "Ca", "Ca", "Ca", "Pb", "Pb", "Pb", "Ca", "Ca", "Pb", "Pb", "Pb", "O", "O", "O", "O", "O", "O", "O", "O", "O", "O", "O", "O", "O", "O", "O", "O", "O", "O", "O", "O", "O", "O", "O", "O", "O", "O", "O", "O", "O", "O", "O", "O", "O", "O", "O", "O", "O", "O", "O", "Zr", "Zr", "Zr", "Zr", "Zr", "Zr", "Zr", "Zr", "Zr", "Zr", "Sn", "Sn", "Sn", "Sr", "Sr", "Sr", "Pb", "Pb", "Pb", "Sr", "Sr", "Sr", "Sr", "Pb", "Pb", "Pb"], "cell": [[5.843, 0.0, 0.0], [0.0, 5.843, 0.0], [0.020387, 0.017183, 48.546868]], "positions": [[1.334352, 1.624024, 48.193677], [1.313965, 1.606841, 7.646359], [1.313965, 1.606841, 15.645909], [4.16846, 1.250452, 8.40991], [4.16846, 1.250452, 16.40946], [1.694927, 4.609731, 48.136508], [1.67454, 4.592548, 7.58919], [1.67454, 4.592548, 15.58874], [4.529035, 4.236159, 8.352741], [4.529035, 4.236159, 16.352291], [0.573398, 0.005903, 1.999888], [0.573398, 0.005903, 9.999438], [0.573398, 5.848903, 17.998988], [2.473751, 3.154657, 1.999888], [2.473751, 3.154657, 9.999438], [2.473751, 3.154657, 17.998988], [1.313965, 1.606841, 4.352966], [1.313965, 1.606841, 12.352516], [1.313965, 1.606841, 20.352066], [4.16846, 1.250452, 3.589415], [4.16846, 1.250452, 11.588965], [4.16846, 1.250452, 19.588515], [1.67454, 4.592548, 4.410135], [1.67454, 4.592548, 12.409685], [1.67454, 4.592548, 20.409235], [4.529035, 4.236159, 3.646584], [4.529035, 4.236159, 11.646134], [4.529035, 4.236159, 19.645684], [5.269602, 5.837097, 5.999663], [5.269602, 5.837097, 13.999213], [3.369249, 2.688343, 5.999663], [3.369249, 2.688343, 13.999213], [3.369249, 2.688343, 21.998763], [0.0, 0.0, -0.0], [5.843, 5.843, 7.99955], [5.843, 5.843, 15.9991], [2.9215, 2.9215, 7.99955], [2.9215, 2.9215, 15.9991], [5.843, 5.843, 3.999775], [5.843, 5.843, 11.999325], [5.843, 5.843, 19.998875], [2.9215, 2.9215, 3.999775], [2.9215, 2.9215, 11.999325], [2.9215, 2.9215, 19.998875], [2.975909, 5.62144, 1.999888], [2.975909, 5.62144, 9.999438], [2.975909, 5.62144, 17.998988], [5.737975, 2.820006, 1.999888], [5.737975, 2.820006, 9.999438], [5.737975, 2.820006, 17.998988], [2.867091, 0.22156, 5.999663], [2.867091, 0.22156, 13.999213], [0.105025, 3.022994, 5.999663], [0.105025, 3.022994, 13.999213], [0.105025, 3.022994, 21.998763], [1.295787, 1.631301, 23.697395], [1.30206, 1.636588, 31.866043], [1.308333, 1.641875, 40.034691], [4.170897, 1.252787, 24.315742], [4.17717, 1.258074, 32.48439], [4.183443, 1.263361, 40.653038], [4.169329, 1.251465, 0.274818], [1.675238, 4.592857, 23.766106], [1.681511, 4.598144, 31.934754], [1.687784, 4.603431, 40.103402], [4.550349, 4.214344, 24.384453], [4.556622, 4.219631, 32.553101], [4.562895, 4.224918, 40.721749], [4.548781, 4.213022, 0.343529], [0.424056, 0.064963, 26.087065], [0.430329, 0.07025, 34.255713], [0.436602, 0.075537, 42.424361], [2.521364, 2.980725, 26.102065], [2.527637, 2.986012, 34.270713], [2.53391, 2.991299, 42.439361], [1.361248, 1.591132, 28.468738], [1.367521, 1.596419, 36.637386], [1.373794, 1.601706, 44.806034], [4.217783, 1.318213, 27.840766], [4.224056, 1.3235, 36.009414], [4.230329, 1.328787, 44.178062], [1.634626, 4.532719, 28.409731], [1.640899, 4.538006, 36.578379], [1.647172, 4.543293, 44.747027], [4.491161, 4.259799, 27.781758], [4.497434, 4.265086, 35.950406], [4.503707, 4.270373, 44.119054], [5.422079, 5.780681, 21.994783], [5.428352, 5.785968, 30.163431], [5.434625, 5.791255, 38.332079], [5.440898, 5.796542, 46.500727], [3.331044, 2.870206, 30.148431], [3.337317, 2.875493, 38.317079], [3.34359, 2.88078, 46.485727], [5.844568, 5.844322, 24.040924], [5.850841, 5.849609, 32.209572], [5.857114, 5.854896, 40.37822], [2.923068, 2.922822, 24.040924], [2.929341, 2.928109, 32.209572], [2.935614, 2.933396, 40.37822], [2.9215, 2.9215, -0.0], [5.847704, 5.846966, 28.125248], [5.853977, 5.852253, 36.293896], [5.86025, 5.85754, 44.462544], [2.926204, 2.925466, 28.125248], [2.932477, 2.930753, 36.293896], [2.93875, 2.93604, 44.462544], [2.945198, 5.7081, 26.096362], [2.951471, 5.713387, 34.26501], [2.957744, 5.718674, 42.433658], [5.768449, 2.854109, 26.100907], [5.774722, 2.859396, 34.269555], [5.780995, 2.864683, 42.438203], [2.900938, 0.137544, 21.985486], [2.907211, 0.142831, 30.154134], [2.913484, 0.148118, 38.322782], [2.919757, 0.153405, 46.49143], [0.08396, 2.996822, 30.149589], [0.090233, 3.002109, 38.318237], [0.096506, 3.007396, 46.486885]]}, "structure_after_relaxing_A": {"symbols": ["O", "O", "O", "O", "O", "O", "O", "O", "O", "O", "O", "O", "O", "O", "O", "O", "O", "O", "O", "O", "O", "O", "O", "O", "O", "O", "O", "O", "O", "O", "O", "O", "O", "Hf", "Hf", "Hf", "Hf", "Hf", "Hf", "Hf", "Hf", "Hf", "Hf", "Hf", "Ca", "Ca", "Ca", "Pb", "Pb", "Pb", "Ca", "Ca", "Pb", "Pb", "Pb", "O", "O", "O", "O", "O", "O", "O", "O", "O", "O", "O", "O", "O", "O", "O", "O", "O", "O", "O", "O", "O", "O", "O", "O", "O", "O", "O", "O", "O", "O", "O", "O", "O", "O", "O", "O", "O", "O", "O", "Zr", "Zr", "Zr", "Zr", "Zr", "Zr", "Zr", "Zr", "Zr", "Zr", "Sn", "Sn", "Sn", "Sr", "Sr", "Sr", "Pb", "Pb", "Pb", "Sr", "Sr", "Sr", "Sr", "Pb", "Pb", "Pb"], "cell": [[5.843, 0.0, 0.0], [0.0, 5.843, 0.0], [0.020387, 0.017183, 48.546868]], "positions": [[1.301779, 1.625161, 48.191666], [1.313965, 1.606841, 7.646359], [1.311548, 1.61126, 15.639409], [4.16846, 1.250452, 8.40991], [4.167669, 1.248773, 16.407678], [1.614385, 4.556678, 48.176022], [1.67454, 4.592548, 7.58919], [1.679346, 4.59704, 15.589142], [4.529035, 4.236159, 8.352741], [4.530785, 4.237218, 16.352744], [0.573864, 0.00481, 2.001585], [0.573398, 0.005903, 9.999438], [0.574988, 5.853061, 17.986282], [2.468233, 3.14874, 2.00029], [2.473751, 3.154657, 9.999438], [2.466361, 3.143712, 17.98707], [1.313498, 1.609136, 4.351738], [1.313965, 1.606841, 12.352516], [1.303857, 1.599104, 20.335184], [4.16449, 1.242656, 3.586379], [4.16846, 1.250452, 11.588965], [4.158063, 1.25811, 19.622743], [1.679132, 4.593409, 4.404611], [1.67454, 4.592548, 12.409685], [1.583762, 4.521174, 20.346838], [4.535953, 4.231227, 3.639573], [4.529035, 4.236159, 11.646134], [4.466026, 4.279369, 19.631873], [5.269896, 5.833234, 5.998646], [5.269602, 5.837097, 13.999213], [3.370141, 2.688655, 5.998713], [3.369249, 2.688343, 13.999213], [3.3334, 2.841577, 22.016362], [-0.000138, -0.004055, 0.002777], [5.843, 5.843, 7.99955], [5.841557, 5.849434, 15.993874], [2.9215, 2.9215, 7.99955], [2.922496, 2.919764, 15.995407], [5.842678, 5.849099, 3.998447], [5.843, 5.843, 11.999325], [5.838982, 5.84086, 19.977503], [2.928954, 2.915887, 3.998225], [2.9215, 2.9215, 11.999325], [2.900633, 2.908961, 19.990606], [2.974998, 5.605284, 2.005659], [2.975909, 5.62144, 9.999438], [2.978183, 5.608689, 17.980437], [5.75804, 2.850876, 1.974134], [5.737975, 2.820006, 9.999438], [5.744157, 2.847552, 18.013005], [2.866722, 0.219446, 5.998481], [2.867091, 0.22156, 13.999213], [0.110085, 3.029273, 5.995837], [0.105025, 3.022994, 13.999213], [0.097062, 3.01668, 22.03368], [1.312355, 1.609624, 23.713526], [1.30206, 1.636588, 31.866043], [1.305287, 1.644827, 40.03986], [4.178092, 1.258805, 24.361613], [4.17717, 1.258074, 32.48439], [4.180587, 1.262545, 40.652987], [4.14526, 1.226434, 0.354831], [1.645246, 4.562449, 23.764582], [1.681511, 4.598144, 31.934754], [1.688682, 4.606128, 40.103593], [4.529956, 4.229573, 24.407461], [4.556622, 4.219631, 32.553101], [4.563857, 4.223612, 40.720292], [4.495569, 4.259909, 0.347402], [0.429065, 0.054134, 26.098143], [0.430329, 0.07025, 34.255713], [0.433078, 0.06946, 42.428488], [2.513376, 2.988245, 26.125639], [2.527637, 2.986012, 34.270713], [2.530192, 2.998492, 42.438052], [1.361208, 1.59144, 28.479544], [1.367521, 1.596419, 36.637386], [1.383162, 1.588417, 44.799201], [4.219339, 1.321083, 27.849031], [4.224056, 1.3235, 36.009414], [4.233683, 1.333633, 44.159984], [1.634517, 4.535008, 28.426981], [1.640899, 4.538006, 36.578379], [1.625375, 4.523088, 44.760022], [4.491279, 4.260707, 27.793869], [4.497434, 4.265086, 35.950406], [4.487727, 4.282393, 44.124443], [5.396528, 5.799259, 22.00663], [5.424847, 5.783349, 30.168989], [5.434625, 5.791255, 38.332079], [5.425412, 5.819908, 46.51337], [3.333799, 2.870219, 30.154973], [3.337317, 2.875493, 38.317079], [3.338569, 2.861103, 46.480316], [5.833964, 5.849175, 24.051688], [5.850841, 5.849609, 32.209572], [5.855766, 5.855665, 40.381322], [2.924614, 2.915716, 24.06855], [2.929341, 2.928109, 32.209572], [2.935387, 2.934496, 40.377377], [2.909748, 2.904716, -0.019986], [5.848941, 5.850213, 28.132705], [5.853977, 5.852253, 36.293896], [5.848464, 5.863227, 44.471316], [2.924398, 2.926435, 28.138601], [2.932477, 2.930753, 36.293896], [2.941123, 2.930866, 44.458774], [2.943307, 5.705636, 26.117226], [2.951471, 5.713387, 34.26501], [2.952939, 5.718823, 42.430829], [5.762066, 2.863771, 26.121856], [5.774722, 2.859396, 34.269555], [5.783184, 2.869719, 42.439071], [2.887394, 0.123819, 22.015151], [2.908538, 0.143423, 30.161976], [2.913484, 0.148118, 38.322782], [2.908603, 0.13266, 46.489583], [0.083663, 3.002793, 30.156866], [0.090233, 3.002109, 38.318237], [0.135161, 3.028134, 46.471782]]}}, "run_times": ["r²SCAN relaxation of a strained layer in the DFT code, 4 runs (20 atoms): 85 to 259 s each on 16 vCPUs (Intel Xeon).", "r²SCAN bands and permittivity of a strained layer in the DFT code, 2 runs (20 atoms): 187 to 493 s each on 16 vCPUs (Intel Xeon).", "r²SCAN, HSE06, dielectric-dependent hybrid and spin–orbit levels of a strained layer in the DFT code, 2 runs (20 atoms): 280 to 298 s each on 16 vCPUs (Intel Xeon).", "r²SCAN relaxation of the superlattice (120 atoms): 235 s on 16 vCPUs (AMD EPYC)."]}